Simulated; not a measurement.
{"formula": "K2B10O14(OH)4·H2O", "space_group": "P-1", "property": "spin–orbit splittings at the band edges", "method": {"name": "r²SCAN with spin–orbit coupling", "program": "dft", "known_error": "In our tests on 11 semiconductors with no atom heavier than tellurium, r²SCAN's split-off energies were typically 5% under the measured ones (in Carrier and Wei, arXiv:cond-mat/0403409), while its gaps are usually too narrow, and its spin splittings have had only one test against measurement (Sakano et al., arXiv:1205.3005)."}, "notes": ["The bands, and so the gap, were made self-consistent with spin–orbit coupling, with no atom moved.", "The crystal has an inversion, which with time reversal keeps every level twofold, so no band's spins are split.", "Coordinates of k are in the reciprocal axes of the conventional cell.", "The remaining notes are on the crystal's structure and ground state.", "The gap in r²SCAN is typically 20 to 30% too narrow, by our tests."], "structure": {"cell": {"a": 7.57, "b": 9.22, "c": 11.737, "alpha": 99, "beta": 106.55, "gamma": 91.22}, "sites": [["K", "2i", 0.021, 0.4549, 0.2412], ["K", "2i", 0.4331, 0.247, 0.7121], ["H", "2i", 0.056, 0.8058, 0.6046], ["H", "2i", 0.082, 0.9335, 0.788], ["H", "2i", 0.127, 0.3826, 0.4948], ["H", "2i", 0.2245, 0.8131, 0.788], ["H", "2i", 0.2426, 0.1135, 0.1355], ["H", "2i", 0.3607, 0.919, 0.0345], ["B", "2i", 0.0755, 0.8333, 0.4407], ["B", "2i", 0.0846, 0.1464, 0.9744], ["B", "2i", 0.0953, 0.8326, 0.2349], ["B", "2i", 0.1285, 0.6671, 0.0559], ["B", "2i", 0.2738, 0.0154, 0.4083], ["B", "2i", 0.3152, 0.5565, 0.5553], ["B", "2i", 0.3211, 0.4516, 0.0542], ["B", "2i", 0.4575, 0.2444, 0.4047], ["B", "2i", 0.4921, 0.7469, 0.9766], ["B", "2i", 0.4969, 0.6484, 0.767], ["O", "2i", 0.001, 0.738, 0.9773], ["O", "2i", 0.0132, 0.7803, 0.3209], ["O", "2i", 0.0135, 0.7627, 0.5167], ["O", "2i", 0.048, 0.105, 0.8542], ["O", "2i", 0.0989, 0.8361, 0.7466], ["O", "2i", 0.1712, 0.7065, 0.176], ["O", "2i", 0.1967, 0.456, 0.469], ["O", "2i", 0.1975, 0.9571, 0.4867], ["O", "2i", 0.2012, 0.5493, 1.0008], ["O", "2i", 0.2123, 0.0745, 0.0496], ["O", "2i", 0.2451, 0.9475, 0.2936], ["O", "2i", 0.3444, 0.558, 0.6754], ["O", "2i", 0.3723, 0.4518, 0.1737], ["O", "2i", 0.3821, 0.3517, 0.9755], ["O", "2i", 0.3841, 0.1433, 0.4566], ["O", "2i", 0.4061, 0.2514, 0.2856], ["O", "2i", 0.408, 0.6577, 0.5134], ["O", "2i", 0.4227, 0.7392, 0.8559], ["O", "2i", 0.4435, 0.8436, 0.0609]], "relaxed_in": "r²SCAN", "starting_structure": "a measured one from the Crystallography Open Database"}, "values": {"r²SCAN_gap_without_the_coupling_eV": 6.61, "r²SCAN_gap_with_the_coupling_eV": 6.61, "valence_top_at": "near k = (0.37, 0.08, −0.29)", "conduction_bottom_at": "Γ", "valence_spin_splitting_meV": 0, "valence_spin_splitting_coefficient_α_eV_Å": 0, "conduction_spin_splitting_meV": 0, "conduction_spin_splitting_coefficient_α_eV_Å": 0}, "ground_state": {"method": "r²SCAN", "program": "dft", "energy_above_hull_meV_per_atom": 0, "magnetic_order": "none"}, "notes_on_the_results": {"notes": ["Without the coupling, neither edge is a threefold level that lies clear of the other bands, so no split-off energy is given."]}, "run_times": {"this_property": ["r²SCAN+SOC single point with band energies (74 atoms, 12 k-points, with a search for the band edges over many further k-points): 47 s on 16 vCPUs (AMD EPYC)."]}}